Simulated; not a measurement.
{"formula": "SrCuF4", "space_group": "I4_1/a", "property": "Bader charges", "method": {"name": "r²SCAN+U (U = 3 eV on Cu), with Bader's analysis of the density", "program": "our DFT code", "known_error": "In our tests on over 100 crystals, our DFT code's and VASP's mean charges of an element differed by 0.01 e in the median, and by about 0.3 e at most, in perchlorates, where our DFT code's match a calculation with all the electrons."}, "notes": ["A Bader charge is not an oxidation state: in a salt it's usually smaller, and in an alloy it also counts how the atoms share the space.", "Our own script averages the atoms' charges, and gives any maximum of the density on a bond between two like atoms of a non-metal or metalloid to those atoms.", "The remaining notes are on the crystal's structure and ground state.", "In our tests on five chlorides and bromides, the gap in r²SCAN with a U was up to 1.5 eV too narrow. We have tested no fluoride, whose gap may be several eV too narrow.", "r²SCAN+U can choose the wrong magnetic order, or give one to a crystal that really has none."], "caution": "The crystal's structure or ground state is in some doubt; see the notes after the results.", "structure": {"origin_choice": 2, "cell": {"a": 5.634, "c": 10.885}, "sites": [["Sr", "4a", 0, 0.25, 0.125], ["Cu", "4b", 0, 0.25, 0.625], ["F", "16f", 0.1374, 0.0357, 0.3175]], "relaxed_in": "r²SCAN+U (U = 3 eV on Cu)", "starting_structure": "a calculated one from the Alexandria database"}, "values": {"mean_charges_e": {"Sr": 1.73, "Cu": 1.41, "F": -0.79}, "mean_basin_volumes_Å3": {"Sr": 15.9, "Cu": 11.8, "F": 14.7}}, "ground_state": {"method": "r²SCAN+U", "program": "our DFT code", "energy_above_hull_meV_per_atom": 69, "magnetic_order": "antiferromagnetic", "kind_of_order_is_decided_in_this_method": false}, "notes_on_the_results": {"notes": ["The remaining notes are on the crystal's structure and ground state.", "The crystal lies 69 meV per atom above another structure of this formula, a measured one (COD 1534089) in space group I4/mcm.", "The magnetic order is undecided, since the lowest states are too close to rank with confidence.", "The gap depends on the order: in r²SCAN+U and on the same k-points, another state, with a net moment of 1.0 μB per formula unit, has a gap that is 0.08 eV narrower."]}, "run_times": {"this_property": ["Our DFT code, r²SCAN+U single point with Bader charges (12 atoms, 245 k-points, spin-polarised): 95 s on 4 vCPUs (Intel Xeon)."]}}